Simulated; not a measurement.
{"material": "amorphous SiO₂/largely crystalline HfO₂ with an oxide layer of 50% Al and 50% Ra", "family": "dipole layers between amorphous silica and largely crystalline hafnia", "design": {"dopant": "Ra", "codopant": "Al", "share": 50}, "added_cations_1e14_per_cm2": {"Al": 3.63, "Ra": 3.63}, "method": "Learned potentials made this structure. NEP89 quenched the two films, and PET-MAD relaxed them, and then, with every mass set to 25 u, melted the middle of the stack at 5000 K, held it at 3200 K for 4.5 ps, cooled it to 1400 K in 9 ps and then to 100 K, and relaxed it. r²SCAN at 500 eV (PAW, Γ point, dipole correction) then relaxed it for up to 12 steps, towards 0.12 eV/Å. Atoms tagged 0 stayed where the potentials put them, and those tagged 2 moved as one body. The undoped stacks' and crystalline oxides' values were calculated beforehand in the DFT code, with the same PAW files. A threshold shift is the vacuum step of a blank, which is the same stack with a layer of HfO₂, less this stack's.", "check_against_measurements": "This method missed its check: for six elements, differences between mean shifts were 0.32 V off, where 0.25 was allowed and predicting no change gives 0.44. That supports a large change's direction, and not its size. The other quantities are unchecked. Measured with Al alone, in other stacks: +40 mV for each 10¹⁴/cm² (Suarez-Segovia et al., IEEE Electron Device Letters), and +0.12 V for 0.56 nm of its oxide (Zheng et al., IEEE Transactions on Electron Devices, 2022). No measured shift was compared for Ra.", "limits": "There is no silicon channel, gate metal or fixed charge, and the layer was put at the interface by hand. The potentials have no explicit long-range electrostatics. PET-MAD's energies favour large dipoles more than r²SCAN's do, so it probably exaggerates differences between layers. The slab's free faces can set its gap. The melt's height is fixed by an assumed volume for each oxide, which the added thickness mostly repeats.", "note": "This is one small glass. Its step scatters from glass to glass by 0.6 to 1.2 V, depending on the layer, so only the mean of many is a prediction. A state's shares are as the DFT code divides it among the atoms, and another division would give other shares.", "zero_of_the_shifts": "The blank only adds HfO₂ to HfO₂, which should shift nothing, yet its vacuum step lies 0.26 ± 0.05 V from that of the stack with no layer, for an unknown cause. So the zero of these shifts is unsure by about that much, and those from the blank were mostly more negative than the measured ones.", "threshold_shift_of_all_cells_V": {"mean": -0.494, "standard_error": 0.077, "cells": 127, "mean_from_the_stack_with_no_layer": -0.227}, "r2SCAN": {"vacuum_step_hafnia_less_silica_eV": -1.981, "slab_gap_eV": 3.381, "highest_filled_state_shares": {"O": 0.94, "Si": 0.01, "Hf": 0.0, "Al": 0.02, "Ra": 0.03}, "lowest_empty_state_shares": {"O": 0.39, "Si": 0.0, "Hf": 0.6, "Al": 0.0, "Ra": 0.0}, "threshold_shift_V": 0.285, "largest_force_left_eV_per_angstrom": 0.399, "dopants": {"Al": {"effective_coordination_number": 3.92, "oxygen_bond_angstrom": 1.77, "share_of_its_oxygens_on_Si": 0.38, "share_of_its_oxygens_on_Hf": 0.46}, "Ra": {"effective_coordination_number": 4.51, "oxygen_bond_angstrom": 2.762, "share_of_its_oxygens_on_Si": 0.3, "share_of_its_oxygens_on_Hf": 0.65}}, "Si_O_Si_bridges": 42, "oxygens_on_one_Si": 12, "O_O_bonds": 0}, "structure_from_the_learned_potentials": {"cell_angstrom": [10.5, 10.5, 29.0], "elements": "O O O O O Si Si O O O O O O O Si O O Si O O O Si Si Si Si O O Si O O O Si O Si O O O O O O O Si O O O Si O Si O O Si Si O O Si O Si O O Si Si O O O Si O Si O O Si O Si O O O O Hf Hf O Hf Hf O O O O O O O O Hf O O Hf Hf O Hf O Hf Hf O O O Hf O Hf Hf O Hf O Hf O O O O Hf O Hf Hf O Hf O Hf O Hf O O O O O O O O O O O O O O O Hf Hf Hf O O O Al Al O O O Ra O Al O Al Ra Ra O O O O Ra", "tags": "000100001100000111100001011101001111100100100110101111101101001110011110211212212211111222212122211111211222112122121222111211122212112221212112111111111111111111", "positions_angstrom": [[8.595, 2.858, 5.006], [7.49, 2.323, 7.316], [4.572, 2.184, 7.6], [4.73, 0.725, 14.384], [8.938, 7.068, 8.257], [7.246, 3.088, 5.907], [4.482, 1.883, 6.011], [7.182, 4.684, 6.189], [7.773, 2.991, 11.336], [4.603, 10.46, 9.356], [0.291, 10.341, 7.67], [3.583, 8.041, 5.554], [9.866, 8.601, 5.964], [5.073, 6.066, 6.118], [10.054, 2.414, 5.608], [9.978, 4.493, 11.453], [1.812, 5.93, 11.676], [4.904, 1.548, 9.076], [3.418, 5.522, 9.808], [5.875, 2.416, 5.327], [7.478, 7.368, 6.156], [3.532, 6.531, 6.158], [8.811, 2.454, 8.238], [4.665, 1.774, 13.108], [6.568, 6.095, 6.692], [8.846, 3.784, 9.112], [1.622, 3.142, 10.946], [2.664, 1.88, 10.867], [2.935, 6.519, 7.678], [2.857, 8.252, 10.137], [10.207, 0.818, 5.27], [3.209, 9.513, 6.141], [4.249, 7.011, 11.938], [8.25, 2.648, 17.669], [2.245, 0.424, 10.138], [3.171, 1.633, 12.436], [9.073, 1.174, 9.157], [2.65, 5.409, 5.344], [6.499, 6.269, 8.313], [6.428, 1.739, 9.571], [4.184, 0.282, 5.766], [2.167, 3.931, 5.885], [0.921, 5.254, 9.387], [8.343, 9.506, 7.783], [10.048, 2.59, 7.218], [7.69, 6.776, 9.336], [3.929, 2.431, 10.029], [9.527, 10.202, 8.68], [7.842, 5.642, 10.506], [0.786, 3.398, 5.182], [3.107, 6.741, 10.896], [0.957, 3.396, 15.375], [9.75, 9.37, 10.042], [5.172, 3.273, 13.608], [1.004, 4.692, 10.923], [2.064, 4.099, 7.519], [3.15, 9.68, 9.364], [4.283, 8.719, 15.558], [1.741, 9.798, 5.546], [8.598, 4.211, 10.638], [8.673, 8.107, 6.988], [3.147, 9.31, 7.744], [9.463, 10.379, 14.686], [6.902, 8.854, 14.425], [8.452, 9.151, 11.032], [3.262, 2.797, 5.48], [2.335, 5.307, 8.59], [7.448, 8.14, 10.206], [7.819, 0.144, 11.264], [7.022, 1.541, 11.077], [8.89, 8.535, 12.436], [0.245, 10.005, 6.08], [3.838, 2.81, 23.928], [3.405, 5.755, 16.408], [6.18, 10.368, 16.652], [1.396, 2.81, 23.988], [0.976, 2.422, 18.658], [2.545, 4.559, 23.563], [9.046, 8.059, 21.974], [1.635, 8.138, 19.762], [10.457, 6.308, 22.464], [9.086, 9.814, 23.924], [7.647, 5.145, 15.215], [0.474, 4.973, 15.727], [6.962, 1.769, 18.256], [2.294, 4.024, 18.032], [10.293, 5.26, 18.056], [9.086, 2.813, 23.926], [6.644, 2.811, 23.981], [2.544, 1.059, 23.562], [6.325, 1.062, 22.163], [10.339, 6.463, 20.362], [7.791, 4.561, 23.555], [3.466, 4.505, 19.882], [1.396, 9.807, 23.987], [10.459, 2.811, 22.458], [9.048, 1.067, 21.97], [9.04, 6.026, 16.37], [3.526, 0.923, 19.725], [0.041, 3.182, 20.322], [7.736, 6.029, 20.077], [5.449, 0.111, 20.026], [2.545, 8.058, 23.564], [7.791, 3.072, 20.334], [1.642, 5.951, 17.405], [5.207, 6.311, 22.454], [6.321, 4.562, 22.164], [7.792, 8.06, 23.556], [5.064, 5.939, 20.363], [3.842, 3.817, 16.676], [3.798, 1.062, 21.976], [2.437, 6.227, 19.381], [6.645, 6.312, 23.979], [3.838, 9.814, 23.933], [8.787, 7.849, 19.903], [3.796, 8.065, 21.977], [6.406, 4.464, 19.756], [7.794, 1.062, 23.554], [1.073, 1.06, 22.172], [10.46, 9.809, 22.457], [4.897, 4.471, 18.354], [9.352, 4.675, 19.8], [3.164, 9.339, 19.623], [5.207, 2.811, 22.455], [9.43, 1.878, 18.43], [7.881, 9.68, 19.703], [2.569, 2.68, 20.088], [1.071, 4.562, 22.177], [1.398, 6.308, 23.994], [3.841, 6.311, 23.93], [1.692, 0.647, 18.712], [6.646, 9.812, 23.982], [2.583, 3.386, 15.173], [5.132, 2.93, 20.389], [9.042, 4.567, 21.971], [3.794, 4.565, 21.974], [9.086, 6.31, 23.935], [5.651, 2.904, 16.204], [1.073, 8.055, 22.175], [7.276, 1.043, 20.208], [5.207, 9.812, 22.458], [6.882, 3.357, 14.665], [4.023, 1.6, 17.781], [6.323, 8.062, 22.165], [8.502, 7.371, 17.902], [9.258, 1.606, 14.514], [5.606, 9.789, 15.087], [0.789, 2.338, 16.626], [1.299, 7.912, 17.766], [5.723, 1.317, 12.003], [5.238, 8.129, 18.402], [0.11, 2.662, 14.219], [5.637, 1.405, 17.155], [8.387, 2.417, 16.071], [8.637, 8.832, 14.105], [5.086, 6.634, 14.068], [9.212, 9.84, 17.216], [10.452, 9.16, 20.099], [9.332, 7.627, 15.296], [7.954, 4.221, 18.057], [7.814, 2.01, 13.69], [2.354, 10.407, 15.811]]}, "structure_after_r2SCAN": {"cell_angstrom": [10.5, 10.5, 29.0], "elements": "O O O O O Si Si O O O O O O O Si O O Si O O O Si Si Si Si O O Si O O O Si O Si O O O O O O O Si O O O Si O Si O O Si Si O O Si O Si O O Si Si O O O Si O Si O O Si O Si O O O O Hf Hf O Hf Hf O O O O O O O O Hf O O Hf Hf O Hf O Hf Hf O O O Hf O Hf Hf O Hf O Hf O O O O Hf O Hf Hf O Hf O Hf O Hf O O O O O O O O O O O O O O O Hf Hf Hf O O O Al Al O O O Ra O Al O Al Ra Ra O O O O Ra", "tags": "000100001100000111100001011101001111100100100110101111101101001110011110211212212211111222212122211111211222112122121222111211122212112221212112111111111111111111", "positions_angstrom": [[8.595, 2.858, 5.006], [7.49, 2.323, 7.316], [4.572, 2.184, 7.6], [4.462, 0.419, 14.118], [8.938, 7.068, 8.257], [7.246, 3.088, 5.907], [4.482, 1.883, 6.011], [7.182, 4.684, 6.189], [7.797, 2.978, 11.42], [4.579, 10.504, 9.378], [0.291, 10.341, 7.67], [3.583, 8.041, 5.554], [9.866, 8.601, 5.964], [5.073, 6.066, 6.118], [10.054, 2.414, 5.608], [9.973, 4.541, 11.458], [1.811, 5.978, 11.645], [4.906, 1.585, 9.078], [3.42, 5.497, 9.796], [5.875, 2.416, 5.327], [7.478, 7.368, 6.156], [3.532, 6.531, 6.158], [8.811, 2.454, 8.238], [4.486, 1.645, 13.084], [6.568, 6.095, 6.692], [8.854, 3.751, 9.157], [1.571, 3.198, 10.855], [2.592, 1.932, 10.747], [2.935, 6.519, 7.678], [2.843, 8.292, 10.155], [10.207, 0.818, 5.27], [3.209, 9.513, 6.141], [4.288, 6.974, 11.891], [7.699, 1.87, 17.92], [2.183, 0.439, 10.075], [3.004, 1.594, 12.323], [9.072, 1.169, 9.152], [2.65, 5.409, 5.344], [6.499, 6.269, 8.313], [6.418, 1.803, 9.586], [4.184, 0.282, 5.766], [2.167, 3.931, 5.885], [0.906, 5.332, 9.361], [8.343, 9.506, 7.783], [10.048, 2.59, 7.218], [7.686, 6.778, 9.333], [3.882, 2.477, 9.972], [9.527, 10.202, 8.68], [7.853, 5.635, 10.48], [0.786, 3.398, 5.182], [3.148, 6.748, 10.859], [0.423, 2.842, 15.616], [9.678, 9.408, 10.1], [4.805, 3.079, 13.825], [0.973, 4.757, 10.893], [2.064, 4.099, 7.519], [3.146, 9.699, 9.343], [3.433, 8.459, 14.695], [1.741, 9.798, 5.546], [8.583, 4.201, 10.674], [8.673, 8.107, 6.988], [3.147, 9.31, 7.744], [9.05, 9.956, 14.831], [6.422, 8.542, 14.434], [8.342, 9.16, 11.073], [3.262, 2.797, 5.48], [2.335, 5.307, 8.59], [7.403, 8.146, 10.176], [7.698, 0.154, 11.298], [6.958, 1.585, 11.119], [8.706, 8.526, 12.501], [0.245, 10.005, 6.08], [3.241, 2.192, 24.119], [2.912, 5.088, 16.624], [5.072, 9.638, 16.673], [0.8, 2.191, 24.179], [0.383, 1.849, 18.896], [1.949, 3.94, 23.754], [8.449, 7.44, 22.165], [1.164, 7.454, 20.069], [9.861, 5.69, 22.655], [8.49, 9.195, 24.115], [7.144, 4.718, 15.571], [0.039, 4.478, 15.87], [6.373, 0.971, 18.386], [1.792, 3.382, 18.275], [9.781, 4.639, 18.228], [8.489, 2.194, 24.117], [6.048, 2.192, 24.172], [1.948, 0.44, 23.752], [5.729, 0.443, 22.354], [9.809, 5.834, 20.573], [7.195, 3.942, 23.746], [2.943, 3.844, 20.07], [0.8, 9.188, 24.178], [9.862, 2.192, 22.649], [8.452, 0.448, 22.161], [8.678, 5.642, 16.435], [2.926, 0.354, 19.922], [-0.598, 2.573, 20.524], [7.199, 5.448, 20.147], [4.858, -0.502, 20.246], [1.948, 7.439, 23.755], [7.138, 2.382, 20.59], [1.184, 5.292, 17.649], [4.61, 5.692, 22.645], [5.725, 3.943, 22.355], [7.196, 7.441, 23.747], [4.516, 5.312, 20.573], [3.328, 3.112, 16.897], [3.201, 0.443, 22.167], [1.92, 5.57, 19.656], [6.049, 5.693, 24.17], [3.242, 9.195, 24.124], [8.299, 7.281, 19.984], [3.2, 7.446, 22.168], [5.869, 3.848, 19.946], [7.198, 0.443, 23.744], [0.477, 0.441, 22.363], [9.864, 9.19, 22.648], [4.407, 3.863, 18.541], [8.81, 4.109, 19.934], [2.586, 8.758, 19.906], [4.611, 2.192, 22.646], [8.836, 1.069, 18.729], [7.305, 9.004, 19.915], [1.939, 2.074, 20.364], [0.475, 3.943, 22.368], [0.802, 5.69, 24.185], [3.244, 5.692, 24.121], [1.102, 0.085, 18.936], [6.049, 9.193, 24.173], [2.033, 2.657, 15.444], [4.502, 2.349, 20.596], [8.446, 3.948, 22.162], [3.198, 3.946, 22.165], [8.49, 5.691, 24.126], [5.105, 2.199, 16.356], [0.477, 7.436, 22.366], [6.724, 0.38, 20.374], [4.61, 9.193, 22.649], [6.442, 2.934, 15.024], [3.498, 1.168, 18.113], [5.726, 7.443, 22.356], [8.207, 6.89, 17.997], [8.726, 1.154, 14.758], [4.933, 9.353, 14.91], [-0.005, 1.955, 16.916], [0.844, 7.227, 18.072], [5.567, 1.467, 11.928], [4.745, 7.668, 18.696], [-0.358, 2.117, 14.402], [4.979, 0.705, 17.319], [7.828, 1.77, 16.302], [8.158, 8.503, 14.195], [4.488, 6.14, 14.151], [9.706, 9.274, 17.374], [9.965, 8.516, 20.277], [8.87, 7.168, 15.259], [7.421, 3.432, 18.341], [7.408, 1.793, 13.861], [1.71, 9.915, 13.564]]}, "run_times": ["melt and quench of 2 cells with the learned potential PET-MAD, 64 runs (162 atoms): 1,942 to 4,843 s each on 4 vCPUs (AMD EPYC, Intel Xeon).", "r²SCAN relaxation, 128 runs (162 atoms): 213 to 3,487 s each on 16 vCPUs (AMD EPYC, Intel Xeon).", "HSE06 single point, 4 runs (162 atoms): 489 to 642 s each on 16 vCPUs (AMD EPYC)."]}